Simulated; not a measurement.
{"formula": "Ru3Rh3Pt", "space_group": "P6_3/m", "property": "optical response and colour of a metal", "method": {"name": "r²SCAN", "program": "dft", "known_error": "In our tests on 21 metals, its reflectance near 633 nm missed the measured one by 4 percentage points in the median, but by 19 to 28 in copper, TiN and AuAl₂, and in an earlier test by 38 in VN."}, "notes": ["The spectrum is that of independent particles, without local fields or spin–orbit coupling. The free electrons' damping isn't calculated, but taken as 0.1 eV. The transitions between bands are smeared by 0.1 eV, and their lifetimes, which would smooth peaks and dips, are left out.", "A reflectance is a flat surface's at normal incidence, and the colour is that of its mirror reflection in daylight. They and ε are means over polarisations. The film is free-standing and has that mean ε, and the sunlight is AM1.5G. The sphere is far smaller than the wavelength, and a value for a range is a mean over photon energy. The dip is the lowest clear local minimum from 390 to 750 nm, and its place is only rough.", "The lowest plasmon is taken as the first energy at which ε₁ rises through zero with an ε₂ under 2, or under 5 if that zero is sharp. The strongest peak of energy loss can lie far higher. Over 8 eV ε₁ often grazes zero, so the plasmon can be many eV wide, and another zero could have counted. Its energy hasn't been tested against measurement."], "structure": {"cell": {"a": 7.183, "c": 4.341}, "sites": [["Ru", "6h", 0.4818, 0.0976, 0.25], ["Rh", "6h", 0.0417, 0.8058, 0.25], ["Pt", "2c", "1/3", "2/3", 0.25]], "relaxed_in": "r²SCAN", "starting_structure": "a calculated one from the Alexandria database"}, "values": {"unscreened_plasma_energy_of_free_electrons_eV": 4.43, "least_unscreened_plasma_energy_over_polarisations_eV": 3.38, "polarisation_of_plasmon_and_onset": "along c", "lowest_plasmon_eV": 9.46, "interband_onset_eV": null, "reflectance_percent": {"450 nm": 72, "550 nm": 74, "633 nm": 72, "650 nm": 72}, "permittivity_at_633_nm": {"ε1": -16, "ε2": 46}, "dip_in_reflectance": {"wavelength_nm": 440, "reflectance_percent": 72}, "interband_ε2": {"0.5 eV": 237, "0.75 eV": 136, "1 eV": 79, "1.25 eV": 62, "1.5 eV": 53, "2 eV": 46, "3 eV": 28, "5 eV": 5.9}, "plasmonic_quality_−ε1/ε2_at_633_nm": 0.35, "colour_CIELAB": {"L*": 89, "a*": -1, "b*": 1, "C*": 2}, "sunlight_absorbed_by_an_opaque_piece_percent": 23, "daylight_through_a_10_nm_film_percent": 7, "width_of_hyperbolic_range_eV": 0.0, "absorption_of_a_small_sphere_in_water_um2_per_um3": {"400 to 700 nm": 6.3, "700 to 1350 nm": 2.1}, "mean_interband_ε2_from_800_to_2500_nm": 100}, "ground_state": {"method": "r²SCAN", "program": "dft", "energy_above_hull_meV_per_atom": 55, "magnetic_order": "none"}, "notes_on_the_results": {"notes": ["The free electrons' plasma energy is 4.43 eV (3.4 across c and 6.0 along c). The plasmon is given for light polarised along c, where the crystal conducts best. With the transitions between bands, the lowest plasmon lies at 9.46 eV, where that polarisation's ε₁ rises through zero and ε₂, with the free electrons' part, is 1.3.", "For light polarised along c, the ε₂ of the transitions between bands is already over 1 at 0.3 eV, the lowest energy that is looked at, so no onset is given. A clear window, in which it stays under 1 just above the plasmon, is looked for only where the plasmon lies under 5 eV.", "At 633 nm, depending on the polarisation, it reflects 70% across c and 76% along c, a contrast of 6 points.", "The absorption of a small sphere of it in water has no strong, clear peak between 0.5 and 5 eV, but rises to 49 μm² per μm³ by 5 eV. The sphere's plasmon needs ε₁ near −3.5 and a small ε₂."]}, "run_times": {"this_property": ["r²SCAN single point with independent-particle optics (14 atoms, 360 k-points, 250 bands, k·p interpolation between the k-points): 9.5 min on 4 vCPUs (Intel Xeon)."]}}